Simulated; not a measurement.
{"material": "Pm-3m ErMg(110) on Pm-3m YbIn(110)", "family": "joints between two conductors", "design": {"substrate": "YbIn", "film": "ErMg", "fit": 1}, "method": "One abrupt interface between two stoichiometric slabs in vacuum, at 0 K, with the film strained to the substrate. Indices are on the axes of each space group's standard setting. Each crystal was relaxed beforehand in r²SCAN+rVV10 in VASP. The learned potential PET-MAD ranked its faces and endings, and with D3 chose the arrangement, and but for magnetic metals and some other magnets set the film's thinning and inner displacements and each slab's far face, which DFT holds as they are. r²SCAN+rVV10 in our DFT code (PAW, 480 eV, dipole correction) relaxed up to 6 Å on each side of the interface, and the same atoms of each slab alone, for up to three pairs of endings. The values are those of the pair with the highest work of separation less the cost of its two cuts, which is the potential's less what the bare slabs gain in DFT.", "check_against_measurements": {"summary": "The works were compared with published values for 30 pairs. The 6 pairs of solid elements, whose values rest on estimated surface energies, were 0.27 J/m² off (root mean square), but the 24 of a metal on a carbide, nitride or boride, mostly measured as liquid drops and then raised by 28% (the median by which the solid metals' calculated surface energies exceed their liquids' measured surface tensions), were 1.3 J/m² too high on average, and their differences hardly beat predicting none (1.15 against 1.26 J/m²). The work functions of 41 faces, nearly all of elements, were 0.31 eV off, and 0.11 eV too low on average. Works between other compounds, and the distance, are unchecked. About a fifth of the library was added after this comparison: most of its magnets, ordered alloys and semimetals, every crystal of over 24 atoms, and those with Pr, Nd or a noble gas.", "properties": {"work of separation": {"bar": "missed, with an error in a change of 1.18 J/m², against a bar of 0.45 and 1.44 for predicting no change", "least_change_taken_as_resolved": "1.45 J/m²"}, "contact potential": {"bar": "missed, with an error in a change of 0.41 eV, against a bar of 0.30 and 0.82 for predicting no change", "least_change_taken_as_resolved": "0.45 eV"}}}, "known_limit": "Where our DFT code holds a lanthanide's 4f shell in the core, it uses pslibrary's PAW files with an added f projector. That projector was set by agreement with VASP, so a repeat in VASP isn't wholly independent.", "warnings": ["The 4f electrons of Er are held in the core, as for a trivalent atom, by pslibrary's PAW files with an added f projector that was set by agreement with VASP.", "Nothing tests how far the two crystals would react in time, or whether this interface could be grown. Other faces, endings or oxygen contents can give very different values."], "substrate": {"formula": "YbIn", "space_group": "Pm-3m", "lattice_lengths_A": [3.741, 3.741, 3.741], "face": "(110)", "cells_in_the_ending": 1, "outer_planes_before_relaxing": "YbIn, YbIn at 2.6 Å", "on_the_relaxed_bare_face": "each element's outermost atom lies at a depth of 0.0 Å for Yb and 0.0 Å for In", "bare_work_function_eV": 3.7}, "film": {"formula": "ErMg", "space_group": "Pm-3m", "lattice_lengths_A": [3.749, 3.749, 3.749], "face": "(110)", "cells_in_the_ending": 1, "outer_planes_before_relaxing": "ErMg, ErMg at 2.7 Å", "on_the_relaxed_bare_face": "each element's outermost atom lies at a depth of 0.0 Å for Mg and 0.4 Å for Er", "note": "The lattice lengths are the unstrained crystal's, and the bare levels the strained film's.", "bare_work_function_eV": 3.87}, "fit": "1 cell of ErMg(110) on 1 of YbIn(110), with [001] along [001], in 19.8 Å² and 20 atoms; the film is strained by −0.2% and −0.2% in the plane and +0.2% along its normal", "values": {"work_of_separation_J_per_m2": 2.23, "shortest_distance_across_A": 3.18, "contact_potential_eV": 0.17}, "standard_errors": {}, "definitions": {"work_of_separation_J_per_m2": "The energy to part the interface into two relaxed slabs, with the film still strained.", "shortest_distance_across_A": "The shortest distance between an atom of the substrate and one of the film.", "contact_potential_eV": "The film's work function less the substrate's, on the bare faces that join."}, "search": ["the learned potential PET-MAD, with D3's dispersion, relaxed 32 placings, and has a work of separation of 2.08 J/m² for this one", "YbIn ends, before relaxing and in one cell of its face, in YbIn, YbIn at 2.6 Å", "ErMg ends, before relaxing and in one cell of its face, in ErMg, ErMg at 2.7 Å", "the potential has no spin, and was given Ca in place of Yb and Y in place of Er"], "other_endings": [], "bonding": "shortest distance across 3.18 Å (Er–In, the film's atom first); contacts within 1.17 times their covalent radii and 0.7 Å of both atoms' shortest: Er–In 10.1 per nm² at 3.18 Å, Mg–Yb 10.1 per nm² at 3.36 Å, Er–Yb 10.1 per nm² at 3.85–3.87 Å", "structure": {"cell_A": [[3.741, 0.0, 0.0], [0.0, 5.29, 0.0], [0.0, 0.0, 38.4]], "symbols": "Yb In Yb In Yb In Yb In Yb In Er Mg Er Mg Er Mg Er Mg Er Mg", "substrate_atoms": 10, "positions_from_the_learned_potential_A": [[3.74, 0.01, 6.89], [1.87, 2.65, 7.26], [3.74, 2.65, 9.94], [1.87, 0.0, 9.63], [0.0, 0.0, 12.57], [1.87, 2.65, 12.57], [0.0, 2.6, 15.34], [1.87, 5.24, 15.17], [0.0, 5.28, 17.89], [1.87, 2.64, 18.19], [0.0, 2.6, 31.36], [1.87, 5.24, 31.51], [3.74, 5.25, 28.82], [1.87, 2.61, 28.74], [0.0, 2.61, 26.08], [1.87, 5.25, 26.08], [0.0, 5.26, 23.39], [1.87, 2.62, 23.41], [0.0, 2.59, 20.72], [1.88, 5.23, 20.68]], "relaxed_positions_A": [[3.74, 0.01, 6.89], [1.87, 2.65, 7.26], [3.74, 2.65, 9.94], [1.87, 0.0, 9.63], [0.0, 0.0, 12.57], [1.87, 2.65, 12.57], [0.0, 2.62, 15.34], [1.87, 5.26, 15.21], [0.0, 5.27, 17.88], [1.87, 2.62, 18.11], [0.0, 2.6, 31.25], [1.87, 5.25, 31.41], [3.74, 5.25, 28.72], [1.87, 2.61, 28.63], [0.0, 2.61, 25.98], [1.87, 5.26, 25.98], [0.0, 5.26, 23.28], [1.87, 2.61, 23.31], [0.0, 2.61, 20.68], [1.87, 5.25, 20.66]], "largest_force_eV_per_A": 0.02}, "run_times": ["structure search with the learned potential PET-MAD and D3 (20 atoms): 84 s on 16 vCPUs (Intel Xeon).", "r²SCAN+rVV10 relaxation of a slab in our DFT code, 2 runs (10 to 20 atoms): 127 to 136 s each on 16 vCPUs (AMD EPYC, Intel Xeon).", "r²SCAN+rVV10 single point of a slab in our DFT code, 2 runs (10 to 20 atoms): 46 to 852 s each on 16 vCPUs (AMD EPYC).", "r²SCAN+rVV10 relaxation of a slab in our DFT code (10 atoms): 21 s on 16 vCPUs (AMD EPYC).", "r²SCAN+rVV10 single point of a slab in our DFT code (10 atoms): 14 s on 16 vCPUs (AMD EPYC)."]}